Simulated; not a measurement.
{"formula": "TlIn2F4", "space_group": "P1", "property": "relaxed structure and formation energy", "method": {"name": "r²SCAN", "program": "our DFT code", "known_error": "On oxides and halides in our tests, it missed measured formation enthalpies by 0.07 eV per atom and volumes by 1% on average. Its competing phases and elements may have used any of our builds. Put on one zero, their energies agreed within 0.13 meV per atom in nine of ten, but about one magnetic run in fifty ended in another state."}, "notes": ["The values with spin–orbit coupling rest on a further run, with no atom moved. All the others leave it out. In our tests on six compounds, our DFT code and VASP differed by 0.01 eV per atom on average in the coupling's effect on the formation energy.", "The hull is built from a list of measured and predicted phases of these elements, in the same method. Most of those were relaxed by a learned potential and then loosely by DFT, which in a few left the potential's cell as it was.", "Without spin–orbit coupling, which lowers free atoms of Tl, Pb, Bi and Po, the cohesive energy is too high.", "A label such as Tl1 counts that element's sites, in the structure's order.", "The formation energy is relative to hcp Tl, tetragonal In and F₂ molecules.", "Our list of phases has no other structure of this formula, so none was compared.", "Without spin–orbit coupling, the gap in r²SCAN of a halide of Tl or Pb is typically about 10% too narrow."], "values": {"formation_energy_eV_per_atom": -2.13, "energy_above_hull_meV_per_atom": 63, "cohesive_energy_eV_per_atom": 3.62, "band_gap_eV": 1.76, "gap_is_direct": false, "least_direct_gap_eV": 2.07, "density_g_per_cm3": 6.4, "volume_Å3_per_atom": 18.91, "magnetic_order": "none", "formation_energy_with_spin_orbit_eV_per_atom": -2.102, "band_gap_with_spin_orbit_eV": 1.69, "least_direct_gap_with_spin_orbit_eV": 2.0, "dimensions_of_bonding": 3, "is_polar": true, "nearest_neighbours_Å": {"In–F": 2.09, "Tl–F": 2.57}, "neighbours": {"Tl1": "4 F at 2.57 to 2.92 Å [TlF₄, all to one side, with angles of 64 to 145°; 1 more F at 3.16 Å]", "Tl2": "5 F at 2.64 to 3.11 Å [2 more F at 3.24 to 3.28 Å]", "In1": "5 F at 2.09 to 2.23 Å and 1 In at 2.77 Å", "In2": "3 F (2 at 2.34 and 1 at 2.36 Å) [distorted InF₃ trigonal pyramid]", "In3": "4 F at 2.11 to 2.31 Å and 1 In at 2.77 Å [InF₄, all to one side, with angles of 76 to 161°]", "In4": "3 F (1 at 2.26, 1 at 2.28 and 1 at 2.31 Å) [InF₃ trigonal pyramid]", "F1 and F7": "2 In at 2.11 to 2.36 Å (123 to 148° apart) and 1 Tl at 2.66 to 2.74 Å", "F2": "2 In at 2.23 and 2.34 Å (111° apart) and 2 Tl at 2.70 and 2.94 Å", "F3": "2 In at 2.14 and 2.34 Å (148° apart) and 1 Tl at 2.92 Å", "F4": "2 In at 2.12 and 2.23 Å (141° apart) and 2 Tl at 3.11 and 3.16 Å", "F5": "2 In at 2.09 and 2.31 Å (127° apart)", "F6": "1 In at 2.13 Å and 2 Tl at 2.62 and 2.64 Å", "F8": "2 In at 2.26 and 2.31 Å (119° apart) and 1 Tl at 2.57 Å"}, "shortest_distances_of_other_pairs_Å": {"Tl–Tl": 3.49, "Tl–In": 3.55}, "lowest_mixture_of_other_formulas": [{"formula": "TlInF3", "space_group": "I4/mmm", "share_of_atoms": 0.536, "formation_energy_eV_per_atom": -2.316, "structure_is_by_analogy": true}, {"formula": "TlIn2F7", "space_group": "Cmmm", "share_of_atoms": 0.357, "formation_energy_eV_per_atom": -2.666, "structure_is_from": "Alexandria"}, {"formula": "In", "share_of_atoms": 0.107}], "energy_above_that_mixture_meV_per_atom": 63}, "structure": {"cell": {"a": 6.087, "b": 6.948, "c": 7.639, "alpha": 113.58, "beta": 103.18, "gamma": 105.21}, "sites": [["Tl", "1a", 0, 0, 0], ["Tl", "1a", 0.3163, 0.6673, 0.8054], ["In", "1a", 0.2574, 0.6341, 0.2907], ["In", "1a", 0.6333, 0.3313, 0.4378], ["In", "1a", 0.7595, 0.4545, 0.058], ["In", "1a", 0.9595, 0.0491, 0.5491], ["F", "1a", 0.1572, 0.8116, 0.5461], ["F", "1a", 0.2547, 0.3656, 0.3803], ["F", "1a", 0.3668, 0.9464, 0.2782], ["F", "1a", 0.4161, 0.4437, 0.0799], ["F", "1a", 0.6141, 0.7694, 0.5073], ["F", "1a", 0.6104, 0.0967, 0.9508], ["F", "1a", 0.6315, 0.4488, 0.7736], ["F", "1a", 0.8091, 0.8324, 0.2014]], "relaxed_in": "r²SCAN", "before_relaxation": {"source": "a calculated one from the Alexandria database", "space_group": "P1", "cell": {"a": 6.191, "b": 7.094, "c": 7.745, "alpha": 110.72, "beta": 101.65, "gamma": 105.86}, "sites": [["Tl", "1a", 0, 0, 0], ["Tl", "1a", 0.3334, 0.6884, 0.8156], ["In", "1a", 0.213, 0.6058, 0.2819], ["In", "1a", 0.5878, 0.3107, 0.4287], ["In", "1a", 0.7319, 0.4454, 0.0522], ["In", "1a", 0.9027, 0.0077, 0.5189], ["F", "1a", 0.1042, 0.7676, 0.5301], ["F", "1a", 0.1952, 0.3261, 0.3605], ["F", "1a", 0.3289, 0.9039, 0.2502], ["F", "1a", 0.3831, 0.426, 0.072], ["F", "1a", 0.5571, 0.7214, 0.4905], ["F", "1a", 0.601, 0.0943, 0.9407], ["F", "1a", 0.6312, 0.4532, 0.775], ["F", "1a", 0.7764, 0.8087, 0.1793]]}}, "notes_on_the_results": {"notes": ["DFT reaches this structure both by itself and after a learned potential has taken the relaxation's first steps. No distortion of lower symmetry was looked for, except any that an order of spins or orbitals brings, so the crystal may be unstable against one.", "Through its 4 F, Tl1 shares an edge with 1 In, and corners with 2 Tl (Tl–F–Tl 92 to 154°) and 5 In. Through its 5 F, Tl2 shares edges with 3 In, and corners with 2 Tl (Tl–F–Tl 92 to 154°) and 3 In. Through its 3 to 5 F, each In shares edges with 0 to 2 Tl, and corners with 0 to 3 Tl and 3 to 5 In (In–F–In 111 to 148°).", "No moments survive from a start with parallel spins.", "The band gap is indirect, from Γ to the zone-boundary point k = (0.5, 0, −0.5). The least direct gap lies at the zone-boundary point k = (0.5, 0, −0.5). Here k is in the reciprocal axes of the conventional cell."]}, "run_times": {"relaxation_and_ground_state": ["The learned potential PET-MAD, first guess at the structure, which DFT may not use (14 atoms): 13 s on 4 vCPUs (AMD EPYC).", "Our DFT code, r²SCAN single point, 3 runs (14 atoms, 36 k-points): from 20 s to 46 s (spin-polarised) on 4 vCPUs (Intel Xeon), summing to 1.8 min.", "Our DFT code, r²SCAN relaxation, 4 runs (14 atoms): from 7 s (36 k-points, 2 steps) to 23 s (150 k-points, 2 steps) on 16 vCPUs (Intel Xeon), summing to 66 s.", "Our DFT code, r²SCAN single point with band energies (14 atoms, 36 k-points, bands at 155 k-points): 27 s on 16 vCPUs (Intel Xeon).", "Our DFT code, r²SCAN single point with band energies (14 atoms, 36 k-points, bands at 30 k-points): 33 s on 4 vCPUs (Intel Xeon).", "Our DFT code, r²SCAN+SOC single point with band energies (14 atoms, 36 k-points, bands at 13 k-points): 39 s on 16 vCPUs (Intel Xeon).", "Together these used 46 vCPU-minutes."]}}